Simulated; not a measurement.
{"formula": "Mg3Pd2Zn4", "space_group": "C2/m", "property": "plasma frequency and Fermi velocity", "method": {"name": "r²SCAN", "program": "The DFT code and BoltzTraP2 26.3.1", "known_error": "In our tests on 28 metals, its plasma frequencies missed the measured ones by 13% in the median and were mostly too high, most of all in the magnets Fe and FeSn, at 1.7 and 2.6 times the measured."}, "notes": ["BoltzTraP2 interpolated the bands from 1107 irreducible k-points. The sums over the Fermi surface are at 300 K, without spin–orbit coupling. The plasma frequency is Drude's, unscreened. All electrons are taken to have one mean free path λ, which isn't calculated. Correlations that make electrons heavier are left out."], "values": {"plasma_frequency_eV": 6.1, "rms_fermi_velocity_1e5_m_per_s": 9.4, "resistivity_times_mean_free_path_1e-16_ohm_m2": 13.2, "lowest_plasma_frequency_eV": 4.54, "highest_plasma_frequency_eV": 7.33, "resistivity_times_mean_free_path_along_best_axis_1e-16_ohm_m2": 9.39, "resistivity_times_mean_free_path_along_worst_axis_1e-16_ohm_m2": 20.9}, "structure": {"cell": {"a": 9.547, "b": 4.4, "c": 7.201, "beta": 105.61}, "sites": [["Mg", "2a", 0, 0, 0], ["Mg", "4i", 0.451, 0, 0.6773], ["Pd", "4i", 0.2426, 0, 0.284], ["Zn", "4i", 0.1335, 0, 0.585], ["Zn", "4i", 0.2982, 0, 0.9484]], "relaxed_in": "r²SCAN", "starting_structure": "a calculated one from the Alexandria database"}, "ground_state": {"method": "r²SCAN", "program": "dft", "energy_above_hull_meV_per_atom": 56, "magnetic_order": "none"}, "notes_on_the_results": {"notes": ["The plasma frequency is 7.33 eV along b, 6.11 at 18° from the normal to the ab plane and 4.54 at 18° from a, with a root mean square of 6.10. On their own k-mesh, these sums have 0.26 states per eV and atom at the Fermi level.", "The resistivity times λ is 9.39 × 10⁻¹⁶ Ω m² along b, 13.7 at 16° from the normal to the ab plane and 20.9 at 16° from a, with a harmonic mean of 13.2."]}, "run_times": {"this_property": ["r²SCAN single point with band energies, 5 runs (9 atoms, 384 k-points): from 8 s (bands at 404 k-points) to 23 s (bands at 320 k-points) on 16 vCPUs, summing to 80 s.", "BoltzTraP2, band interpolation and Boltzmann transport, 3 runs (9 atoms, 5 bands): from 12 s (404 irreducible k-points) to 18 s (1,107 irreducible k-points) on 4 vCPUs (AMD EPYC), summing to 44 s.", "Together these used 24 vCPU-minutes."]}}